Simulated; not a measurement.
{"formula": "Dy(OH)3", "space_group": "P6_3/m", "property": "band gap under pressure", "method": {"name": "r²SCAN, from cells of slightly less and more volume with the shape and atoms relaxed, at 0 K", "program": "our DFT code", "known_error": "In our tests of r²SCAN on nine mostly stiff crystals without moments, the gap's dE/d ln V was on average 1.0 eV from the measured one and its dE/dP 7 meV per GPa, though a soft crystal's error per GPa can be many times that; none of those tests used our PAW files with 4f in the core."}, "notes": ["With 4f held in the core, the band edges are those of the other electrons, and the real crystal may have a 4f level between them.", "The remaining notes are on the crystal's structure and ground state.", "Dy is calculated as trivalent, with its 4f electrons held in the core, so their moment and levels are left out. Its PAW file is pslibrary's, regenerated with an added f projector that was set by agreement with VASP.", "The gap in r²SCAN is usually too narrow, but the 4f levels that are left out, above all Pr's and Tb's, can really lie inside a wide gap, and make the real one narrower still."], "caution": "The crystal's structure or ground state is in some doubt; see the notes after the results.", "values": {"gap_slope_with_pressure_meV_per_GPa": 30.5, "gap_slope_with_log_volume_eV": -2.56, "least_direct_gap_slope_with_log_volume_eV": -2.56, "hydrostatic_bulk_modulus_GPa": 83.9}, "structure": {"cell": {"a": 6.253, "c": 3.527}, "sites": [["Dy", "2c", "1/3", "2/3", 0.25], ["O", "6h", 0.3955, 0.0837, 0.25], ["H", "6h", 0.2762, 0.1381, 0.25]], "relaxed_in": "r²SCAN", "starting_structure": "a measured one from the Crystallography Open Database"}, "ground_state": {"method": "r²SCAN", "program": "our DFT code", "energy_above_hull_meV_per_atom": 0, "band_gap_eV": 4.36, "magnetic_order_without_4f_moments": "none"}, "notes_on_the_results": {"notes": ["With 2% less and more volume (steps of 0.02 in ln V), and the shape and atoms relaxed, the pressure changes by +1.76 and −1.59 GPa, which is a bulk modulus of 83.9 GPa. Each 1% of volume changes a by 0.43% and c by 0.13%.", "The r²SCAN gap changes by +55 meV when squeezed and by −48 meV when stretched, so dE/d ln V is −2.56 eV and dE/dP is 30.5 meV per GPa.", "The gap stays direct, so the least direct gap has nearly the same slope.", "The remaining notes are on the crystal's structure and ground state.", "Learned potentials relaxed some other structures of this formula and put them higher, and DFT didn't calculate them, so one may still be lower."]}, "run_times": {"this_property": ["Our DFT code, r²SCAN relaxation in a fixed cell, 5 runs (14 atoms, 396 k-points): from 8 s (3 steps) to 13 s (6 steps) on 16 vCPUs (AMD EPYC), summing to 47 s.", "Our DFT code, r²SCAN single point with band energies, 3 runs (14 atoms, 112 k-points, bands at 53 k-points): 7 s each on 4 vCPUs (AMD EPYC), summing to 21 s.", "Together these used 14 vCPU-minutes."]}}